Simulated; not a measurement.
{"formula": "Mg4ZrN4", "space_group": "P-1", "property": "point defect", "of": {"defect": "Al on Mg's site", "site": ["Mg", "2i", 0.2572, 0.7359, 0.5003]}, "method": {"name": "r²SCAN supercell at one k-point, searched from several starting structures in PBEsol, corrected for its size, and set against HSE06's band edges", "program": "VASP 6.6.1, with our DFT code for the band edges and the permittivity, and pydefect 0.10.1 for the correction"}, "notes": ["Aligned by the mean electrostatic potential, HSE06's valence-band top lies 0.59 eV below r²SCAN's, and its conduction-band bottom 0.04 eV below r²SCAN's, whose gap is 1.85 eV with the supercell's settings. Unless it is said below, a deep level stays put while those edges move, so its depth changes by that edge's shift.", "The remaining notes are on the crystal's structure and ground state.", "The gap in r²SCAN is typically 20 to 30% too narrow, by our tests."], "caution": "Some of these results are doubtful; see the notes after them.", "values": {"host_band_gap_eV": 2.41, "stable_charges": [1, 0], "transition_levels": [{"charges": "+1/0", "above_valence_band_eV": 2.38, "below_conduction_band_eV": 0.03, "kind": "shallow donor"}], "formation_energy_with_fermi_level_at_valence_band_top_eV": {"+1": -1.58, "0": 0.81}, "formation_energy_with_fermi_level_in_mid_gap_eV": -0.37, "growth_for_these_energies": {"favours_the_defect": "most", "chemical_potentials_from_elements_at_0_K_eV": {"Al": -0.96, "Mg": 0.0}, "in_equilibrium_with": ["the phases into which the crystal would decompose, in its place", "elemental Mg", "solid Mg₃N₂ from the Materials Project", "solid AlN from the Materials Project"]}}, "structure": {"cell": {"a": 5.596, "b": 5.639, "c": 8.385, "alpha": 70.53, "beta": 81.18, "gamma": 67.37}, "sites": [["Mg", "2i", 0.2175, 0.3341, 0.2824], ["Mg", "2i", 0.2402, 0.5535, 0.9287], ["Mg", "2i", 0.2445, 0.9963, 0.0808], ["Mg", "2i", 0.2572, 0.7359, 0.5003], ["Zr", "2i", 0.2306, 0.1092, 0.7172], ["N", "2i", 0.0056, 0.0846, 0.3043], ["N", "2i", 0.0219, 0.3168, 0.8826], ["N", "2i", 0.3465, 0.3388, 0.4947], ["N", "2i", 0.4952, 0.8009, 0.8993]], "relaxed_in": "r²SCAN", "starting_structure": "a calculated one from the Materials Project"}, "ground_state": {"method": "r²SCAN", "program": "our DFT code", "energy_above_hull_meV_per_atom": 115, "magnetic_order": "none"}, "notes_on_the_results": {"notes": ["Charges from +1 to −1 were calculated, in a supercell of 72 atoms whose images lie 10.4 Å apart. There, at one mean-value k-point, away from Γ, VASP relaxed 13 defect structures with PBEsol, and then, with r²SCAN, the best at each charge that the defect held. A relaxation stops, often at its first step in the second functional, once it is predicted to gain under 4 meV more in the first or 8 meV in the second, and that gain is counted. One that runs out of steps may have up to 50 meV left. The size correction (after Kumagai and Oba) uses a static permittivity of 12.3 to 16.7 by axis. Of three sites it is on the one that is lowest at a charge of +1, by 0.30 and 0.39 eV in PBEsol. Its other charges were started only there, and on another site its levels may differ. Of the four sites that Mg has, only three were calculated.", "The level (+1/0) is shallow: no deeper state of its electron was found by a search that began in PBEsol, and a hydrogen-like model with a calculated band mass of 0.38 free-electron masses binds it by roughly 0.026 eV.", "At a charge of +1, it has 4 N at 1.91 to 2.03 Å, where Mg had 4 N at 2.10 to 2.26 Å.", "These energies put the crystal 115 meV per atom above its competing phases of other formulas, so it is taken as level with them, which narrows the chemical potentials' range or fixes them.", "At a charge of −1 the extra electrons spread widely from each of the search's usual starting structures that settled in PBEsol, whose conduction band lies too low. So four distorted starting structures were relaxed again at a k-point where that band lies 0.51 eV higher. The lowest structure that kept those electrons localised was relaxed in r²SCAN at the usual k-point, and kept them there too.", "With the Fermi level at the valence-band top, the formation energy is 4.13 eV at a charge of −1. By these runs that charge is never stable, and in a larger cell the defect may not keep it.", "N₂ is taken as no richer than at 1000 K and 1 bar, and all else is at 0 K. With the Fermi level less than 1.58 eV above the valence-band top its energy is below zero, so it would form until it had pushed the Fermi level back. No growth is in equilibrium with so unstable a crystal. Its own atoms' chemical potentials are on average 0.12 eV higher than those that are used, and one element's may be many times that, which would shift the formation energies, but not the levels.", "Only the nearest neighbours are listed, so longer bonds may be left out. HSE06 often makes so wide a gap too narrow, by a few tenths of an eV or, in the widest, by over 2 eV, so levels may lie further from one edge or both than is given, and one just inside the true gap may be missed. The edges' error also passes into the formation energies of charged states, and of those with a shallow or localised carrier."], "on_the_method": {"known_error": "Twenty donors' levels were 0.15 eV from measured ones on average, but the seven deeper than 0.1 eV were 0.4 off and the worst 1.4; formation energies were 0.5 eV off for Schottky and Frenkel pairs, nearly all in halides, and a like calculation of neutral oxygen vacancies was 0.8 eV off."}}, "run_times": {"this_property": ["Our DFT code, r²SCAN single point (18 atoms, 48 k-points): 8 s on 4 vCPUs (AMD EPYC 9R45).", "Our DFT code, HSE06 single point with band energies (18 atoms, 48 k-points, bands at 2 k-points): 1.9 min on 16 vCPUs (AMD EPYC).", "Our DFT code, r²SCAN single point with band energies (18 atoms, 90 k-points, bands at 4 k-points): 8 s on 16 vCPUs (AMD EPYC).", "Our DFT code, r²SCAN DFPT Γ-point phonons, permittivity and Born charges with their ground state (18 atoms, 75 k-points, further k-points of its own for the field's response): 71 s on 16 vCPUs (AMD EPYC).", "pydefect, finite-size charge corrections, 13 runs: 2 to 3 s each on 4 vCPUs, summing to 34 s.", "Its runs, timed or not, include those on the perfect crystal, and any on an element, but not those behind its hull of competing phases."]}}